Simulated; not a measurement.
{"formula": "Ni6Pt5Cu", "space_group": "Immm", "property": "magnetic ground state among collinear orders", "method": {"name": "r²SCAN", "program": "dft", "known_error": "On metals of V to Ni other than oxides and halides in our tests, it told rightly whether a magnet has a net moment or is an antiferromagnet in 82 of 96, made strong magnets' net moments 14% too large on average, and gave moments to 13 of 22 that have no magnetic order. Its competing phases and elements may have used any of our builds. Put on one zero, their energies agreed within 0.13 meV per atom in nine of ten, but about one magnetic run in fifty ended in another state."}, "notes": ["The moments are spins alone, and a site's is that within a sphere whose radius is about 0.4 of its atom's shortest bond.", "A label such as Ni1 counts that element's sites, in the structure's order.", "The values with spin–orbit coupling rest on a further run, with no atom moved and the spins started along c. All the others leave it out.", "Moments that are too large can reverse the polarisation's sign, as they do in iron.", "In our tests r²SCAN made most magnetic metals' net moments too large, a few by over half. A weak moment can be several times too large, and even a large one may not be real."], "caution": "Some of these results are doubtful; see the notes after them.", "structure": {"cell": {"a": 3.768, "b": 7.224, "c": 11.288}, "sites": [["Ni", "4g", 0, 0.2503, 0], ["Ni", "8l", 0, 0.2488, 0.3349], ["Pt", "2b", 0, 0.5, 0.5], ["Pt", "4i", 0, 0, 0.169], ["Pt", "4j", 0.5, 0, 0.3401], ["Cu", "2c", 0.5, 0.5, 0]], "relaxed_in": "r²SCAN", "starting_structure": "a calculated one from the Alexandria database"}, "values": {"magnetic_order": "ferromagnetic", "kind_of_order_is_decided_in_this_method": true, "net_moment_μB_per_formula_unit": 6.91, "magnetisation_T": 0.52, "site_moments_μB": {"Ni1": 0.94, "Ni2": 0.91, "Pt1": 0.44, "Pt2": 0.36, "Pt3": 0.33, "Cu": 0.05}, "spin_polarisation_at_fermi_level_percent": -67, "with_spin_orbit": {"sizes_of_spin_moments_μB": {"Ni": 0.89, "Pt": 0.35}, "net_spin_moment_μB_per_formula_unit": 6.65}, "without_it_on_the_same_k_points": {"sizes_of_spin_moments_μB": {"Ni": 0.92, "Pt": {"from": 0.34, "to": 0.44}}, "net_spin_moment_μB_per_formula_unit": 6.97}, "list_of_orders": [{"order": "parallel spins", "energy_meV_per_magnetic_atom": 0}, {"order": "spins opposed in all of the Ni1–Ni2 pairs at 2.65 Å, all of the Ni2–Ni2 pairs at 2.69 Å and all at 3.59 Å (no moment on Pt)", "energy_meV_per_magnetic_atom": 40}, {"order": "spins opposed in none of the Ni1–Ni2 pairs at 2.65 Å, none of the Ni2–Ni2 pairs at 2.69 Å and all at 3.59 Å (no moment on Pt)", "energy_meV_per_magnetic_atom": 46}]}, "ground_state": {"method": "r²SCAN", "program": "dft", "energy_above_hull_meV_per_atom": 27}, "notes_on_the_results": {"notes": ["By their coarse meshes of k-points, the list's energies can be several meV off.", "The polarisation is averaged over about 0.1 eV, and is negative since it favours the minority spin.", "This is the lowest state found from 36 collinear starts. The list's distances and energies, per Ni, are from rougher runs with fewer k-points, on the structure relaxed from parallel spins. With the two compared states relaxed and with the full k-points, the best other state lies 34 meV per Ni higher. The list leaves out further states, from +52 up."]}}